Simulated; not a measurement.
{"formula": "SrYAgSe2S", "space_group": "Cmcm", "property": "Seebeck coefficient against doping and temperature", "of": {"carriers": "electrons"}, "method": {"name": "Boltzmann equation at a constant relaxation time, on r²SCAN's bands with spin–orbit coupling", "program": "The DFT code and BoltzTraP2 26.3.1", "known_error": "In our only tests with gaps over 1 eV in r²SCAN, on three oxides and TiCoSb, whose gaps reach 2.2 eV, it fell short of all 14 measured coefficients, typically by a third. Our checks add no k-points between the lines that a note describes, so a value can occasionally be off by several times what they show, above all where many bands cross near an edge, as in a supercell."}, "notes": ["Each mass is that of one parabolic band with as many electrons and the same conductivity or Seebeck coefficient.", "The values without an axis are for grains of all orientations side by side.", "While one sign of carrier conducts, the coefficient depends on how the relaxation time changes with energy, and not on its length. The second set of values has scattering in proportion to the density of states, which in doped crystals missed measurements by more, nearly always falling short, and sometimes had the wrong sign.", "The highest power factor is sought among the dopings of 10¹⁷ to 10²¹ per cm³ that give the coefficient the carriers' own sign, and leave the Fermi level within 0.5 eV of the gap.", "Doping only moves the Fermi level in the static crystal's bands, which is crude at 10²¹ per cm³. Phonon drag and polarons are left out, and whether the crystal can be so doped or so heated isn't calculated.", "The remaining notes are on the crystal's structure and ground state.", "r²SCAN puts Cu's and Ag's filled d levels too high, so such a compound's gap is typically 0.6 to 1.1 eV too narrow, and can close."], "values": {"net_doping_per_cm3": [1e+18, 1e+19, 1e+20, 1e+21], "seebeck_coefficient_microvolt_per_K": {"300 K": [-449, -256, -98, -30], "600 K": [-547, -351, -170, -57], "900 K": [-608, -410, -222, -80]}, "seebeck_coefficient_with_scattering_by_density_of_states_microvolt_per_K": {"300 K": [-399, -208, -61, -5], "600 K": [-488, -293, -116, -20], "900 K": [-542, -345, -159, -34]}, "seebeck_coefficient_by_axis_microvolt_per_K": {"a": {"300 K": [-453, -260, -102, -35], "600 K": [-555, -358, -178, -66], "900 K": [-619, -422, -234, -91]}, "b": {"300 K": [-448, -255, -96, -18], "600 K": [-543, -346, -164, -35], "900 K": [-596, -399, -208, -52]}, "c": {"300 K": [-440, -247, -87, -23], "600 K": [-530, -334, -152, -44], "900 K": [-586, -389, -201, -68]}}, "conductivity_over_relaxation_time_1e18_per_ohm_m_s": {"300 K": [0.042, 0.42, 4.0, 33], "600 K": [0.04, 0.4, 3.8, 32], "900 K": [0.038, 0.38, 3.7, 31]}, "conductivity_over_relaxation_time_by_axis_1e18_per_ohm_m_s": {"a": {"300 K": [0.067, 0.67, 6.6, 64], "600 K": [0.066, 0.66, 6.6, 64], "900 K": [0.065, 0.65, 6.5, 62]}, "b": {"300 K": [0.035, 0.35, 3.3, 22], "600 K": [0.033, 0.33, 3.1, 21], "900 K": [0.03, 0.3, 2.9, 19]}, "c": {"300 K": [0.024, 0.24, 2.1, 12], "600 K": [0.021, 0.21, 1.9, 11], "900 K": [0.018, 0.18, 1.7, 11]}}, "undoped_seebeck_coefficient_microvolt_per_K": {"900 K": -234}, "undoped_seebeck_coefficient_with_scattering_by_density_of_states_microvolt_per_K": {"900 K": -568}, "undoped_seebeck_coefficient_by_axis_microvolt_per_K": {"a": {"900 K": -380}, "b": {"900 K": -47}, "c": {"900 K": null}}, "undoped_conductivity_over_relaxation_time_1e18_per_ohm_m_s": {"900 K": 7.5e-05}, "undoped_conductivity_over_relaxation_time_by_axis_1e18_per_ohm_m_s": {"a": {"900 K": 0.00012}, "b": {"900 K": 6.7e-05}, "c": {"900 K": 3.9e-05}}, "undoped_carriers_of_each_sign_per_cm3": {"900 K": 1200000000000000.0}, "fermi_level_above_the_conduction_band_bottom_eV": {"300 K": [-0.07, 0.0, 0.1, 0.4], "600 K": [-0.2, -0.07, 0.08, 0.39], "900 K": [-0.35, -0.17, 0.04, 0.38]}, "conductivity_mass_in_electron_masses": {"300 K": [0.67, 0.67, 0.71, 0.86], "600 K": [0.71, 0.71, 0.73, 0.88], "900 K": [0.75, 0.75, 0.77, 0.91]}, "seebeck_mass_in_electron_masses": {"300 K": [0.71, 0.71, 0.75, 1.0], "600 K": [0.76, 0.76, 0.79, 0.97], "900 K": [0.81, 0.81, 0.83, 0.93]}, "highest_power_factor_over_relaxation_time_1e10_W_per_m_K2_s": {"300 K": 3.9, "600 K": 12, "900 K": 23}, "doping_at_that_power_factor_per_cm3": {"300 K": 6e+19, "600 K": 3e+20, "900 K": 4e+20}, "seebeck_coefficient_at_that_power_factor_microvolt_per_K": {"300 K": -128, "600 K": -106, "900 K": -125}, "gap_of_these_bands_eV": 1.79}, "structure": {"cell": {"a": 4.161, "b": 13.646, "c": 10.41}, "sites": [["Ag", "4c", 0, 0.4753, 0.25], ["Sr", "4c", 0, 0.7426, 0.25], ["Y", "4a", 0, 0, 0], ["Se", "8f", 0, 0.3572, 0.0538], ["S", "4c", 0, 0.0826, 0.25]], "relaxed_in": "r²SCAN", "starting_structure": "a calculated one from the Open Quantum Materials Database"}, "ground_state": {"method": "r²SCAN", "program": "dft", "energy_above_hull_meV_per_atom": 19, "magnetic_order": "none"}, "notes_on_the_results": {"notes": ["The bands have a gap of 1.79 eV, against a gap of 1.84 eV without spin–orbit coupling.", "Within 0.3 eV of their bottom, the conduction bands have minima at the zone-boundary point k = (0, 1, 0) (one valley). Here k is in the reciprocal axes of the conventional cell. Valleys with a barrier of under 15 meV between them count as one. Where two bands cross, the interpolation can make the crossing look like a valley.", "The sums count the calculated bands' states within 1.2 eV of the band edges, with BoltzTraP2's limit on the Fermi function's argument (fd._FD_XMAX) set to 60. For the second set, our script finds the mean squared velocity at each energy in bins of 0.005 meV, on up to eight randomly shifted k-meshes.", "BoltzTraP2 interpolated the bands from 309 k-points that symmetry leaves distinct, and misses further points near the edges by about 1 meV. The crystal's lattice planes lie up to 10.4 Å apart, so each k-point near a band edge was put on a line of 12 across the zone, at right angles to those planes. As a check, the sums were repeated with lines of half as many, and with a Fourier series that is smoother from one line to the next, each time with other random shifts. That changes the given tables of Seebeck coefficients and conductivities by 4% or less, with a coefficient's size taken as at least 86 μV/K and at most 500. Any that it changes by over 5%, or doesn't give, is null, as is an axis's coefficient wherever its conductivity is. So is any mass or power factor that rests on one, or itself changes by over 10%, or whose best doping isn't settled.", "The undoped values hang on the gap, and the coefficient above all on the assumption that electrons and holes have the same relaxation time. At 900 K they hold only for a perfect crystal, since a real one's defects can outnumber so few carriers. At 300 and 600 K so few carriers cross the gap that they aren't given."]}, "run_times": {"this_property": ["r²SCAN+SOC single point with band energies, 3 runs (12 atoms, 48 k-points): from 32 s (bands at 89 k-points) to 39 s (bands at 34 k-points) on 16 vCPUs (Intel Xeon), summing to 1.8 min.", "r²SCAN+SOC single point with band energies (12 atoms, 48 k-points, bands at 170 k-points): 2.2 min on 16 vCPUs (Intel Xeon).", "BoltzTraP2, band interpolation and Boltzmann transport, 3 runs (12 atoms, 10 bands): from 9 s (309 irreducible k-points) to 11 s (205 irreducible k-points) on 4 vCPUs (AMD EPYC), summing to 31 s.", "BoltzTraP2, band interpolation and search for valleys (12 atoms, 10 bands, 145 irreducible k-points): 3 s on 4 vCPUs (AMD EPYC).", "Together these used 67 vCPU-minutes."]}}